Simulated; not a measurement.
{"formula": "Mn2Ir", "space_group": "Pnma", "property": "Bader charges", "method": {"name": "r²SCAN, with Bader's analysis of the density", "program": "our DFT code", "known_error": "In our tests on over 100 crystals, our DFT code's and VASP's mean charges of an element differed by 0.01 e in the median, and by about 0.3 e at most, in perchlorates, where our DFT code's match a calculation with all the electrons."}, "notes": ["A Bader charge is not an oxidation state: in a salt it's usually smaller, and in an alloy it also counts how the atoms share the space.", "Our own script averages the atoms' charges, and gives any maximum of the density on a bond between two like atoms of a non-metal or metalloid to those atoms.", "Electrons between the atoms, as in an electride, count as an atom's unless the density has a maximum there.", "The values leave out spin–orbit coupling.", "The remaining notes are on the crystal's structure and ground state.", "r²SCAN can give a metal moments that are too large, or that the real one lacks, and can choose the wrong order.", "r²SCAN's large moments on Mn made several metals' volumes over 5% too large in our tests."], "caution": "The crystal's structure or ground state is in some doubt; see the notes after the results.", "structure": {"cell": {"a": 5.397, "b": 3.81, "c": 8.087}, "sites": [["Mn", "4c", 0.1163, 0.25, 0.2404], ["Mn", "4c", 0.1332, 0.25, 0.5831], ["Ir", "4c", 0.1322, 0.25, 0.9134]], "relaxed_in": "r²SCAN", "starting_structure": "a calculated one from the Alexandria database"}, "values": {"mean_charges_e": {"Mn": 0.63, "Ir": -1.25}, "mean_basin_volumes_Å3": {"Mn": 11.0, "Ir": 19.5}}, "ground_state": {"method": "r²SCAN", "program": "our DFT code", "energy_above_hull_meV_per_atom": 14, "magnetic_order": "antiferromagnetic"}, "notes_on_the_results": {"notes": ["The remaining notes are on the crystal's structure and ground state.", "The crystal lies 14 meV per atom above another structure of this formula, one from our own calculations in space group Cmmm."]}, "run_times": {"this_property": ["Our DFT code, r²SCAN single point with Bader charges (12 atoms, 528 k-points, spin-polarised): 91 s on 16 vCPUs (AMD EPYC)."]}}